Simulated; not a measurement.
{"formula": "La2FeAlO6", "space_group": "R-3", "property": "phonon spectrum", "method": {"name": "harmonic phonons by finite displacements in r²SCAN+U", "program": "The DFT code for the forces and phonopy 4.13 for the interpolation, with our own scripts for the force constants and sums", "known_error": "In our tests of r²SCAN on magnetic insulators, mostly with a U, the highest optical frequency at Γ, without any longitudinal shift, was typically 1% from the measured one and at worst 35% (17 crystals), and the entropy, which lacks the spins' part, up to 22% too low (4)."}, "notes": ["The force constants are from frozen waves at 8 distinct wavevectors, on a superlattice that is at least 10 Å across.", "Its magnetic state has less symmetry than its space group, as has any distortion that comes with it, which can split modes, and where it makes two kinds of one named point, the softer is listed.", "The LO–TO splitting is from Born charges and ε∞ found by perturbation theory with PBEsol+U, on the crystal as relaxed in PBEsol+U, with a U of 3.5 eV on Fe, so the longitudinal modes and the highest frequency are less sure than the rest.", "The sums over the modes are given whether or not the crystal survives to each temperature, and leave out anharmonicity, thermal expansion and the spins' part.", "An instability between the calculated wavevectors could be missed, as could a weak one to a uniform strain.", "The Debye temperature is that of a Debye spectrum with the same mean frequency, and can lie far from the usual one, which rests on the sound waves.", "The dispersion's lines are in the reciprocal axes of the conventional cell, and run from Γ up to the wave that doubles the primitive cell. A point with * is interpolated, which is least sure for the lowest branches, and can make a real mode imaginary. At ζ = 0 the longitudinal modes have their shift for that direction. The moments make some equivalent directions unlike. Each line is only one of those, and its indices don't say which.", "Wavevectors q are in the reciprocal axes of the conventional cell.", "The remaining notes are on the crystal's structure and ground state.", "In our tests on oxides, the gap in r²SCAN with a U missed measured ones by 0.5 eV on average, and was about as often too wide as too narrow.", "r²SCAN+U can choose the wrong magnetic order, or give one to a crystal that really has none."], "structure": {"cell": {"a": 5.491, "c": 13.294}, "sites": [["La", "6c", 0, 0, 0.2504], ["Fe", "3a", 0, 0, 0], ["Al", "3b", 0, 0, 0.5], ["O", "18f", 0.01, 0.4496, 0.2481]], "relaxed_in": "r²SCAN+U (U = 2.5 eV on Fe)", "starting_structure": "a calculated one, made by putting other elements into a structure from the Materials Project or the Crystallography Open Database and relaxing it with the learned potential PET-OMat"}, "values": {"has_imaginary_modes": false, "highest_frequency_cm-1": 733, "optical_frequencies_at_gamma_cm-1": [36, 37, 122, 132, 161, 161, 173, 173, 258, 264, 265, 289, 308, 309, 382, 413, 446, 446, 449, 450, 450, 461, 462, 573, 605, 605, 733], "frequencies_at_zone_boundary_cm-1": {"q = (0, 1/2, 1)": [66, 86, 105, 106, 120, 124, 195, 197, 198, 237, 251, 272, 289, 306, 321, 329, 351, 353, 367, 379, 463, 473, 478, 515, 554, 571, 587, 593, 642, 697], "q = (1/2, 0, 1/2)": [82, 94, 100, 110, 112, 126, 153, 174, 181, 208, 240, 266, 270, 284, 315, 324, 354, 377, 383, 410, 448, 450, 490, 507, 525, 551, 560, 569, 708, 720], "q = (0, 0, 3/2)": [101, 101, 110, 113, 113, 126, 189, 189, 206, 207, 263, 287, 288, 300, 323, 343, 355, 356, 408, 409, 453, 453, 474, 509, 509, 527, 565, 565, 700, 715]}, "dispersion_cm-1": {"(ζ, 0, 0)": {"ζ = 0": [0, 0, 0, 36, 37, 122, 132, 161, 161, 173, 214, 258, 264, 268, 289, 309, 382, 398, 413, 446, 449, 450, 450, 461, 462, 554, 573, 605, 679, 733], "ζ = 3/4*": [89, 92, 100, 117, 126, 134, 178, 187, 206, 208, 237, 266, 287, 298, 308, 327, 352, 357, 404, 425, 435, 445, 490, 507, 522, 536, 567, 586, 687, 714], "ζ = 3/2": [66, 86, 105, 106, 120, 124, 195, 197, 198, 237, 251, 272, 289, 306, 321, 329, 351, 353, 367, 379, 463, 473, 478, 515, 554, 571, 587, 593, 642, 697]}, "(ζ, ζ, 0)": {"ζ = 0": [0, 0, 0, 36, 37, 122, 132, 161, 161, 173, 214, 258, 264, 268, 289, 309, 382, 398, 413, 446, 449, 450, 450, 461, 462, 554, 573, 605, 679, 733], "ζ = 1/3*": [81, 89, 93, 102, 120, 137, 178, 198, 214, 226, 240, 258, 279, 295, 312, 326, 330, 377, 385, 413, 437, 456, 490, 527, 548, 549, 561, 579, 695, 698], "ζ = 1/2": [66, 86, 105, 106, 120, 124, 195, 197, 198, 237, 251, 272, 289, 306, 321, 329, 351, 353, 367, 379, 463, 473, 478, 515, 554, 571, 587, 593, 642, 697]}, "(0, 0, ζ)": {"ζ = 0": [0, 0, 0, 36, 37, 122, 161, 161, 173, 173, 207, 258, 264, 265, 308, 309, 380, 387, 413, 446, 446, 449, 450, 461, 462, 510, 605, 605, 662, 733], "ζ = 3/4*": [70, 70, 106, 106, 113, 118, 167, 167, 187, 187, 214, 275, 279, 279, 326, 326, 352, 370, 425, 425, 450, 459, 460, 478, 478, 519, 591, 591, 676, 729], "ζ = 3/2": [101, 101, 110, 113, 113, 126, 189, 189, 206, 207, 263, 287, 288, 300, 323, 343, 355, 356, 408, 409, 453, 453, 474, 509, 509, 527, 565, 565, 700, 715]}}, "density_of_states": {"bin_width_cm-1": 40, "percent_of_modes": [0, 3, 13, 5, 7, 6, 7, 9, 6, 6, 5, 7, 5, 6, 7, 0, 1, 4, 1]}, "mean_frequency_cm-1": 338, "mean_frequency_by_element_cm-1": {"La": 129, "Fe": 268, "Al": 417, "O": 405}, "debye_temperature_of_the_mean_frequency_K": 647, "widest_gap_cm-1": 37, "branch_groups": [{"branches": 28, "range_cm-1": [0, 605], "kinetic_energy_percent": {"O": 58, "La": 21, "Fe": 11, "Al": 10}}, {"branches": 2, "range_cm-1": [642, 733], "kinetic_energy_percent": {"O": 92}}], "zero_point_energy_meV_per_atom": 62.8, "vibrational_free_energy_meV_per_atom": {"50 K": 63, "100 K": 61, "200 K": 51, "298 K": 34, "600 K": -55, "1000 K": -230}, "vibrational_entropy_J_per_K_mol_atoms": {"50 K": 1.4, "100 K": 5.1, "200 K": 13.3, "298 K": 20.4, "600 K": 35.6, "1000 K": 47.8}, "isochoric_heat_capacity_J_per_K_mol_atoms": {"50 K": 3.1, "100 K": 8.2, "200 K": 15.7, "298 K": 19.5, "600 K": 23.3, "1000 K": 24.3}, "isochoric_specific_heat_at_298_K_J_per_g_K": 0.428, "mean_on_site_force_constant_N_per_m": {"La": 180, "Fe": 270, "Al": 299, "O": 181}, "rms_displacement_along_one_axis_at_298_K_Å": {"La": 0.071, "Fe": 0.06, "Al": 0.059, "O": 0.087}, "rms_displacement_along_one_axis_at_0_K_Å": {"La": 0.033, "Fe": 0.036, "Al": 0.042, "O": 0.058}, "rms_displacement_by_axis_at_298_K_Å": {"La": {"c": 0.074, "perpendicular to c": 0.07}, "Fe": {"c": 0.06, "perpendicular to c": 0.06}, "Al": {"c": 0.058, "perpendicular to c": 0.059}, "O": {"c": 0.093, "perpendicular to c": 0.084}}}, "ground_state": {"method": "r²SCAN+U", "program": "dft", "energy_above_hull_meV_per_atom": 21, "magnetic_order": "antiferromagnetic"}, "notes_on_the_results": {"notes": ["The optical frequencies at Γ are without the shift of the longitudinal modes, which takes none above the highest.", "The zone's boundary is listed only where a wave doubles the cell. The softest mode there has 69% of its kinetic energy on La and 31% on O. O moves furthest.", "The forces are those of its calculated antiferromagnetic order at 0 K."]}, "run_times": {"this_property": ["r²SCAN+U single point, 151 runs (spin-polarised): from 14 s (20 atoms, 96 k-points) to 58 s (40 atoms, 48 k-points) on 16 vCPUs (AMD EPYC), summing to 72 min.", "PBEsol+U single point (20 atoms, 36 k-points, spin-polarised): 11 s on 4 vCPUs (AMD EPYC).", "PBEsol+U single point (20 atoms, 180 k-points, spin-polarised): 16 s on 16 vCPUs (AMD EPYC).", "PBEsol+U relaxation (20 atoms, 36 k-points, spin-polarised, 5 steps): 11 s on 16 vCPUs (AMD EPYC).", "PBEsol+U single point with band energies, 2 runs (20 atoms, 180 k-points, spin-polarised): 16 s (bands at 33 k-points) and 37 s (bands at 155 k-points) on 16 vCPUs (AMD EPYC).", "PBEsol+U DFPT permittivity and Born charges with their ground state (20 atoms, 64 k-points, further k-points of its own for the field's response, spin-polarised): 42 s on 16 vCPUs (AMD EPYC).", "phonopy, phonon spectrum and thermal properties from given force constants (10 atoms): 5 s on 4 vCPUs (Intel Xeon).", "phonopy, phonon density of states from given force constants (10 atoms): 3 s on 4 vCPUs (Intel Xeon).", "phonopy, phonon dispersion from given force constants (10 atoms): 1 s on 4 vCPUs (Intel Xeon).", "Together these used 20 vCPU-hours."]}}